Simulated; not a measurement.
{"formula": "MnCo5Ga2", "space_group": "I4/mmm", "property": "magnetic moments under pressure", "method": {"name": "r²SCAN, from cells of slightly less and more volume with the shape and atoms relaxed, at 0 K", "program": "dft", "known_error": "In our tests of r²SCAN on three strongly magnetic metals, the net moment's fall with pressure was within 12% of the measured one in two of them, but three times too small in YFe₂, and in 29 crystals whose d ln m/d ln V was 1 or more, another meta-GGA found no magnetic order in half, and typically differed by a factor of two in the rest."}, "notes": ["The remaining notes are on the crystal's structure and ground state.", "r²SCAN puts the magnetic metals Cr, Fe and Co too low in energy beside many of their compounds, so one that has been made can seem unstable, most of all where that element is among its competing phases.", "r²SCAN can give a metal moments that are too large, or that the real one lacks, and can choose the wrong order."], "structure": {"cell": {"a": 4.063, "c": 11.256}, "sites": [["Mn", "2a", 0, 0, 0], ["Co", "2b", 0, 0, 0.5], ["Co", "8g", 0, 0.5, 0.1212], ["Ga", "4e", 0, 0, 0.2492]], "relaxed_in": "r²SCAN", "starting_structure": "a calculated one from the Alexandria database"}, "values": {"log_moment_slope_with_log_volume": 0.47, "hydrostatic_bulk_modulus_GPa": 189}, "ground_state": {"method": "r²SCAN", "program": "dft", "energy_above_hull_meV_per_atom": 28, "magnetic_order": "ferromagnetic"}, "notes_on_the_results": {"notes": ["With 2% less and more volume (steps of 0.02 in ln V), and the shape and atoms relaxed, in the same magnetic order, the pressure changes by +3.96 and −3.59 GPa, which is a bulk modulus of 189 GPa. Each 1% of volume changes a by 0.33% and c by 0.33%.", "The integral of the spin density's size, which is 1.51 μB per atom, changes by −0.92% when squeezed and by +0.94% when stretched, so d ln m/d ln V is 0.47. The net moment changes by −0.059 and +0.061 μB per formula unit."]}, "run_times": {"this_property": ["r²SCAN relaxation in a fixed cell, 5 runs (8 atoms, 864 k-points, spin-polarised): from 11 s (1 step) to 20 s (3 steps) on 16 vCPUs (AMD EPYC), summing to 81 s."]}}